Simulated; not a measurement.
{"formula": "La4PtAu3", "space_group": "Pmm2", "property": "relaxed structure and formation energy", "method": {"name": "r²SCAN", "program": "our DFT code", "known_error": "On alloys and other crystals with few anions or none in our tests, it missed measured formation enthalpies by 0.05 eV per atom and volumes by 1.5% on average. Its competing phases and elements may have used any of our builds. Put on one zero, their energies agreed within 0.13 meV per atom in nine of ten, but about one magnetic run in fifty ended in another state."}, "notes": ["A learned potential took the relaxation's first steps, and DFT finished it. No distortion of lower symmetry was looked for, except any that an order of spins or orbitals brings, so the crystal may be unstable against one.", "The values with spin–orbit coupling rest on a further run, with no atom moved. All the others leave it out. In our tests on six compounds, our DFT code and VASP differed by 0.01 eV per atom on average in the coupling's effect on the formation energy.", "The hull is built from a list of measured and predicted phases of these elements, in the same method. Most of those were relaxed by a learned potential and then loosely by DFT, which in a few left the potential's cell as it was.", "In our tests the cohesive energies of 22 transition metals missed by 0.4 eV per atom on average, and a compound carries its elements' errors in proportion.", "The states at the Fermi level are averaged over about 0.1 eV.", "A label such as La1 counts that element's sites, in the structure's order.", "The formation energy is relative to double hcp La, fcc Pt and fcc Au.", "Our list of phases has no other structure of this formula, so none was compared."], "values": {"formation_energy_eV_per_atom": -0.991, "energy_above_hull_meV_per_atom": 4, "cohesive_energy_eV_per_atom": 4.95, "band_gap_eV": 0.0, "states_at_fermi_level_per_eV_per_atom": 0.82, "unenhanced_sommerfeld_coefficient_mJ_per_K2_per_mol_of_atoms": 1.92, "density_g_per_cm3": 10.28, "volume_Å3_per_atom": 27.09, "magnetic_order": "none", "formation_energy_with_spin_orbit_eV_per_atom": -1.003, "band_gap_with_spin_orbit_eV": 0.0, "states_at_fermi_level_with_spin_orbit_per_eV_per_atom": 0.76, "dimensions_of_bonding": 3, "is_polar": true, "nearest_neighbours_Å": {"La–Pt": 3.02, "Au–Au": 3.11, "La–Au": 3.13}, "neighbours": {"La1": "1 Pt at 3.02 Å, 6 Au (4 at 3.17 and 2 at 3.32 Å) and 8 La (4 at 3.99 and 4 at 4.00 Å)", "La2": "7 Au (4 at 3.15, 1 at 3.16 and 2 at 3.24 Å) and 4 La at 3.99 Å", "La3": "5 Au (4 at 3.13 and 1 at 3.27 Å), 2 Pt at 3.18 Å and 4 La (2 at 3.81 and 2 at 3.99 Å)", "La4": "4 Pt at 3.14 Å, 3 Au (1 at 3.17 and 2 at 3.23 Å) and 8 La (2 at 3.81, 2 at 3.99 and 4 at 4.00 Å)", "Pt": "7 La (1 at 3.02, 4 at 3.14 and 2 at 3.18 Å) and 2 Au at 3.14 Å", "Au1": "7 La (4 at 3.13, 1 at 3.16 and 2 at 3.23 Å) and 2 Pt at 3.14 Å", "Au2 and Au3": "2 Au at 3.11 Å and 7 La at 3.15 to 3.32 Å"}, "shortest_distances_of_other_pairs_Å": {"Pt–Pt": 3.99}, "lowest_mixture_of_other_formulas": [{"formula": "LaAu", "space_group": "Cmcm", "share_of_atoms": 0.5, "formation_energy_eV_per_atom": -0.9, "structure_is_from": "the Materials Project"}, {"formula": "La2PtAu", "space_group": "Pmma", "share_of_atoms": 0.5, "formation_energy_eV_per_atom": -1.089, "structure_is_from": "our own calculations"}], "energy_above_that_mixture_meV_per_atom": 4}, "structure": {"cell": {"a": 3.991, "b": 4.754, "c": 11.424}, "sites": [["La", "1a", 0, 0, 0], ["La", "1b", 0, 0.5, 0.2807], ["La", "1c", 0.5, 0, 0.5189], ["La", "1d", 0.5, 0.5, 0.7796], ["Pt", "1a", 0, 0, 0.7361], ["Au", "1b", 0, 0.5, 0.5571], ["Au", "1c", 0.5, 0, 0.2324], ["Au", "1d", 0.5, 0.5, 0.0572]], "relaxed_in": "r²SCAN", "before_relaxation": {"source": "a calculated one from the Alexandria database", "space_group": "Pmm2", "cell": {"a": 3.999, "b": 4.792, "c": 11.412}, "sites": [["La", "1a", 0, 0, 0], ["La", "1b", 0, 0.5, 0.2813], ["La", "1c", 0.5, 0, 0.5193], ["La", "1d", 0.5, 0.5, 0.7796], ["Pt", "1a", 0, 0, 0.7367], ["Au", "1b", 0, 0.5, 0.5575], ["Au", "1c", 0.5, 0, 0.2329], ["Au", "1d", 0.5, 0.5, 0.0575]]}}, "notes_on_the_results": {"notes": ["The relaxed crystal is itself among the listed phases, one from Alexandria.", "No lower state came from starting with parallel or opposed spins."]}, "run_times": {"relaxation_and_ground_state": ["The learned potential PET-MAD, first guess at the structure, which DFT may not use (8 atoms): 12 s on 4 vCPUs (AMD EPYC).", "Our DFT code, r²SCAN single point, 18 runs (8 atoms): from 24 s (180 k-points, light settings) to 51 s (180 k-points, spin-polarised, light settings) on 4 vCPUs (AMD EPYC), summing to 11 min.", "Our DFT code, r²SCAN relaxation, 2 runs (8 atoms): 18 s (168 k-points, 5 steps) and 23 s (432 k-points, 4 steps) on 16 vCPUs (AMD EPYC).", "Our DFT code, r²SCAN single point with band energies (8 atoms, 210 k-points, bands at 210 k-points): 19 s on 16 vCPUs (AMD EPYC).", "Our DFT code, r²SCAN single point with density of states (8 atoms, 96 k-points, 768-point k-mesh for the density of states): 17 s on 16 vCPUs (AMD EPYC).", "Our DFT code, r²SCAN+SOC single point with density of states (8 atoms, 96 k-points, 768-point k-mesh for the density of states): 53 s on 16 vCPUs (AMD EPYC).", "Together these used 79 vCPU-minutes."]}}